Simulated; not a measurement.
{"formula": "AgGaS2", "space_group": "I-42d", "property": "the band gap in the modified Becke–Johnson potential, a semilocal stand-in for a hybrid", "method": {"name": "the mBJ potential, starting from the crystal as relaxed in r²SCAN", "program": "VASP 6.6.1", "run_in": "mBJ", "in_general": "Tran and Blaha's potential (2009) is made for gaps. It is self-consistent on the ground state's structure and magnetic order, without spin–orbit coupling. In our tests against measured gaps, it erred by 0.2 eV without bias for 29 common s–p semiconductors, where r²SCAN was 0.55 too low. mBJ averaged 0.7 too low for wide-gap insulators, 0.4 for empty d shells and 1.3 for copper(I). Open d shells can be far off. VASP gives the potential and its levels, and our own scripts find the band edges.", "caveats": ["The authors of mBJ fitted its two parameters to the measured band gaps of 23 solids, and this crystal may have been among them."]}, "values": {"band_gap_in_mBJ_in_eV": 2.39, "excess_of_the_least_direct_gap_over_the_band_gap_in_mBJ_in_eV": 0}, "structure": {"cell": {"a": 5.758, "c": 10.384}, "sites": [["Ag", "4a", 0, 0, 0], ["Ga", "4b", 0, 0, 0.5], ["S", "8d", 0.2894, 0.25, 0.125]], "relaxed_in": "r²SCAN", "starting_structure": "a measured one from the Crystallography Open Database"}, "notes_on_the_results": {"notes": ["Band gap in mBJ, by VASP, on the structure that r²SCAN gave: 2.39 eV, direct, at Γ.", "The potential's strength c, which follows from the cell's mean of |∇ρ|/ρ, is 1.28. Becke and Johnson's own potential has c = 1.", "Band gap in r²SCAN itself, by our DFT code in the ground state: 1.57 eV, direct, at Γ."]}, "run_times": {"this_calculation": ["VASP, mBJ ground state and band-edge search (8 atoms, 75 k-points): 75 s on 16 vCPUs (AMD EPYC)."]}}